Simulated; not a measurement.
{"formula": "Sr3RhCu3", "space_group": "C2/m", "property": "Bader charges", "method": {"name": "r²SCAN, with Bader's analysis of the density", "program": "our DFT code", "known_error": "In our tests on over 100 crystals, our DFT code's and VASP's mean charges of an element differed by 0.01 e in the median, and by about 0.3 e at most, in perchlorates, where our DFT code's match a calculation with all the electrons."}, "notes": ["Sites are numbered by element in the order of the structure's list, and are given only where an element's atoms differ by 0.05 e or more.", "A Bader charge is not an oxidation state: in a salt it's usually smaller, and in an alloy it also counts how the atoms share the space.", "Our own script averages the atoms' charges, and gives any maximum of the density on a bond between two like atoms of a non-metal or metalloid to those atoms.", "Electrons between the atoms, as in an electride, count as an atom's unless the density has a maximum there."], "structure": {"cell": {"a": 11.254, "b": 4.291, "c": 15.266, "beta": 108.16}, "sites": [["Sr", "4i", 0.0206, 0, 0.3889], ["Sr", "4i", 0.1076, 0, 0.9208], ["Sr", "4i", 0.2467, 0, 0.2388], ["Rh", "4i", 0.2779, 0, 0.625], ["Cu", "4i", 0.2955, 0, 0.4638], ["Cu", "4i", 0.4143, 0, 0.9244], ["Cu", "4i", 0.4537, 0, 0.7715]], "relaxed_in": "r²SCAN", "starting_structure": "a calculated one from the Alexandria database"}, "values": {"mean_charges_e": {"Sr": 1.25, "Rh": -1.22, "Cu": -0.85}, "charges_of_unlike_sites_e": {"Sr1": 1.31, "Sr2": 1.23, "Sr3": 1.23, "Cu1": -0.38, "Cu2": -1.12, "Cu3": -1.03}, "mean_basin_volumes_Å3": {"Sr": 22.0, "Rh": 27.8, "Cu": 27.1}}, "ground_state": {"method": "r²SCAN", "program": "our DFT code", "energy_above_hull_meV_per_atom": 69, "magnetic_order": "none"}, "run_times": {"this_property": ["Our DFT code, r²SCAN single point with Bader charges (14 atoms, 288 k-points): 37 s on 16 vCPUs (Intel Xeon)."]}}